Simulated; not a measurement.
{"formula": "BiTeS", "space_group": "C2/m", "property": "orbital make-up of the electronic states", "method": {"name": "r²SCAN+rVV10, with Löwdin's projections of the states", "program": "our DFT code", "known_error": "In our tests on 61 crystals, our DFT code and VASP agreed within 0.05 eV on a centre and 1 point on a share nine times in ten, but another choice of orbitals often changes a share by 10 to 60% of itself, and typically moves a centre by 0.1 eV, or by 0.3 for an early metal's d and 0.7 for a metal's p."}, "notes": ["Our DFT code projects the states on free atoms' orbitals, made orthogonal by Löwdin's method, and our own script averages over energy, so counts and shares are approximate.", "A shell's centre is the mean energy of the middle 80% of its filled states, over all its element's atoms, and its marks are the means around their 10% and 90% points. Its count includes its share of the bonds, so a formally empty shell has one too.", "Energies are from the Fermi level, and states are counted down to −17 eV. A shell may have gaps between its marks, so its centre is a mean and needn't be a level. Weight in a distant band can pull a mark far out, and the centre too.", "Densities of states are of both spins, and are converged to about 5%, except beside narrow peaks and in dips. Those at the Fermi level are averaged over about 0.1 eV, so beside a steep edge they take in its tail.", "The rest of the states lies in shells that aren't named, such as most elements' outer s, or in no orbital, as between the atoms.", "These states are calculated without spin–orbit coupling, which would split Bi 6p and Te 5p."], "caution": "The crystal's structure or ground state is in some doubt; see the notes after the results.", "structure": {"cell": {"a": 15.27, "b": 4.266, "c": 5.858, "beta": 107}, "sites": [["Bi", "4i", 0.161, 0, 0.2552], ["Te", "4i", 0.4886, 0, 0.7267], ["S", "4i", 0.214, 0, 0.7156]], "relaxed_in": "r²SCAN+rVV10", "starting_structure": "a calculated one from the Alexandria database"}, "values": {"filled_shells": {"Bi 6s": {"electrons_per_atom": 1.9, "centre_eV": -10.75, "lower_mark_eV": -14.0, "upper_mark_eV": -4.7}, "Bi 6p": {"electrons_per_atom": 2.3, "centre_eV": null, "lower_mark_eV": null, "upper_mark_eV": -2.0}, "Te 5s": {"electrons_per_atom": 1.9, "centre_eV": -11.09, "lower_mark_eV": -12.8, "upper_mark_eV": -7.1}, "Te 5p": {"electrons_per_atom": 4.2, "centre_eV": -2.55, "lower_mark_eV": -6.2, "upper_mark_eV": -0.8}, "S 3p": {"electrons_per_atom": 4.6, "centre_eV": -2.86, "lower_mark_eV": -5.5, "upper_mark_eV": -1.2}}, "states_at_the_fermi_level_per_eV_per_atom": 0.045, "mean_states_per_eV_per_atom_in_ranges_from_the_fermi_level": {"−1.5 to 0 eV": 0.49, "−0.3 to 0 eV": 0.048, "0 to 0.3 eV": 0.074, "0 to 1.5 eV": 0.14}, "shares_at_the_fermi_level_percent": {"Te 5p": 70, "S 3p": 10, "Te 5s": 8, "Bi 6p": 8, "Bi 6s": 2, "the rest": 3}, "states_at_the_fermi_level_per_eV_per_atom_of_its_element": {"Bi 6s": 0.003, "Bi 6p": 0.01, "Te 5s": 0.011, "Te 5p": 0.094, "S 3p": 0.014}}, "ground_state": {"method": "r²SCAN+rVV10", "program": "our DFT code", "energy_above_hull_meV_per_atom": 53, "magnetic_order": "none"}, "notes_on_the_results": {"notes": ["Part of Bi 6p lies far down, among the s bands, which pull its lower mark down to −11.2 eV, and can pull its centre too, which comes out at −4.28 eV, so neither is given as a value.", "Within 1.5 eV of the Fermi level the density of states, per eV and atom and averaged over about 0.1 eV, is highest (1.06) at −0.85 eV. It stays above half of that from −1.28 to −0.68 eV. Within 1.5 eV of the Fermi level it is lowest (0.027) at −0.05 eV.", "The remaining notes are on the crystal's structure and ground state.", "The ground state's bands, in r²SCAN+rVV10, touch or overlap only slightly, and that functional can close a real gap.", "Spin–orbit coupling takes the ground state's density of states at the Fermi level from 0.05 to 0.07 per eV per atom."]}, "run_times": {"this_property": ["Our DFT code, r²SCAN+rVV10 single point with density of states (6 atoms, 567 k-points, 3,072-point k-mesh for the density of states): 33 s on 16 vCPUs (AMD EPYC)."]}}